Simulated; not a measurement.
{"material": "amorphous Hf₅₄Zr₂₇Y₁₀Si₉ oxide", "nominal_atomic_percent": {"Hf": 18.31, "O": 66.1, "Si": 3.05, "Y": 3.39, "Zr": 9.15}, "how_its_cells_were_made": "The learned potential PET-MAD-S 1.6 cooled 6 melts of about 100 atoms (starting temperature 4000 to 4500 K) at 89 to 99 K/ps, with its pressure corrected to DFT's, to 45% of their starting temperature, and then to 300 K in a few ps. VASP, in r²SCAN+rVV10 without spin, then relaxed each glass's atoms and volume at 0 K. Springs kept the hot anions from pairing. So fast a quench leaves more disorder than a real glass has, and the composition may really crystallise or unmix.", "cell": "Number 2 of 6. One cell's values scatter about the glass's.", "atoms_in_the_cell": {"Hf": 18, "O": 66, "Si": 3, "Y": 4, "Zr": 9}, "structure": {"method": "A learned potential's quench, last relaxed in r²SCAN+rVV10 by our DFT code.", "cubic_cell_side_angstrom": 10.83, "positions_angstrom": {"Hf": [[1.8, 0.55, 3.37], [7.75, 4.7, 2.12], [7.46, 9.66, 0.8], [2.54, 5.98, 1.28], [6.26, 1.37, 9.17], [10.71, 8.48, 1.4], [5.1, 6.9, 3.98], [9.84, 1.8, 8.33], [1.58, 8.26, 8.72], [2.64, 9.05, 5.4], [5.47, 4.04, 6.94], [1.83, 4.27, 9.3], [3.58, 3.95, 3.84], [0.08, 5.2, 3.96], [8.03, 4.16, 9.64], [5.0, 5.4, 10.1], [2.79, 5.95, 6.65], [8.45, 7.49, 3.74]], "O": [[3.26, 9.1, 9.43], [0.17, 2.99, 9.83], [6.65, 8.51, 4.36], [5.25, 1.59, 0.08], [6.09, 2.09, 7.21], [9.71, 3.86, 2.77], [1.33, 7.39, 5.89], [7.97, 7.99, 10.41], [6.95, 5.09, 6.41], [6.1, 3.82, 9.01], [9.04, 4.6, 0.49], [8.21, 10.65, 4.56], [7.54, 8.34, 7.89], [9.09, 3.61, 7.81], [2.75, 2.45, 9.38], [0.91, 10.18, 1.81], [1.43, 4.66, 2.51], [8.92, 0.23, 7.53], [5.94, 10.13, 6.26], [3.51, 0.47, 2.13], [1.82, 7.77, 1.59], [3.76, 7.82, 6.76], [10.16, 5.9, 6.05], [0.36, 8.38, 10.26], [3.75, 8.27, 3.87], [2.26, 2.41, 4.13], [6.95, 10.39, 9.7], [0.27, 0.31, 9.17], [9.53, 10.12, 0.32], [7.57, 0.48, 1.99], [1.0, 5.27, 0.05], [8.64, 5.49, 4.09], [6.59, 4.97, 0.38], [9.57, 8.31, 5.28], [8.13, 2.06, 9.6], [4.02, 4.97, 8.08], [8.18, 2.63, 4.89], [10.38, 6.95, 2.9], [2.04, 4.9, 4.98], [9.76, 1.88, 1.21], [4.5, 5.55, 5.39], [3.26, 0.04, 4.89], [5.84, 6.95, 9.1], [0.22, 1.51, 6.76], [5.77, 0.45, 4.13], [2.45, 0.34, 10.65], [3.38, 4.34, 0.04], [1.99, 6.38, 8.57], [7.04, 2.93, 2.44], [10.52, 8.22, 7.66], [4.59, 0.27, 8.22], [2.93, 1.72, 6.9], [8.67, 8.61, 2.14], [3.97, 5.68, 2.79], [4.69, 3.01, 5.26], [4.05, 6.9, 0.3], [1.04, 9.75, 4.44], [8.33, 5.92, 8.81], [1.55, 4.27, 7.34], [1.44, 2.13, 1.47], [6.75, 6.41, 2.86], [5.55, 9.81, 1.35], [1.9, 9.82, 7.27], [10.57, 3.63, 5.14], [4.31, 2.87, 2.3], [10.63, 1.09, 3.85]], "Si": [[10.53, 7.43, 6.25], [7.46, 7.22, 9.05], [6.71, 10.11, 4.82]], "Y": [[10.11, 10.59, 5.62], [3.42, 9.31, 0.87], [5.28, 8.94, 8.07], [9.21, 9.48, 8.98]], "Zr": [[1.4, 2.87, 5.92], [0.01, 3.71, 1.09], [4.68, 1.06, 6.05], [8.8, 1.74, 3.18], [2.55, 0.49, 8.56], [8.69, 4.23, 5.91], [3.28, 2.15, 0.56], [0.27, 0.67, 0.35], [5.62, 1.13, 2.18]]}}, "density": {"method": "The volume that VASP's r²SCAN+rVV10 gave after the learned potential's quench.", "known_error": "It was 4% from the measured density (root mean square) in 45 oxide glasses and dense films.", "g_per_cm3": 7.23}, "thermal_conductivity": {"method": "Calculated by the harmonic theory of Allen and Feldman, in r²SCAN+rVV10 without spin, by our plane-wave PAW DFT code. That relaxed the cell's atoms again at its volume, to 0.003 eV/Å, and found its force constants by perturbation theory, at 500 eV and Γ. They were interpolated to 4×4×4 wavevectors, with the long-ranged forces of the Born charges. A mode's diffusivity sums its couplings to the others by the heat flux, and we gave that sum's delta function a Gaussian's standard deviation of 1.1 meV, which is four spacings of the lower half of the modes. The modes have Bose–Einstein statistics, and the structure is frozen at every temperature. Anharmonicity, the long free paths of sound waves, any electrons' heat and a film's interfaces are left out.", "known_error": "It usually reads low, and it failed its check on films. For about 55 bulk oxide glasses at room temperature, it gave a median 0.8 of the measured value, and 0.65 to 1.1 for eight in ten. About a quarter of those were measured as diffusivities, which we multiplied by our own heat capacities. For 19 oxide and nitride films the median was 0.8 too, but that range was 0.5 to 1.6, and it predicted the changes between one laboratory's films no better than assuming none. In–Zn and In–Ga–Zn oxides read 0.45 to 0.75, and no oxide of Hf or Zr could be checked. Other temperatures are nearly unchecked, and the cold values can be much lower still, as Si₃N₄'s was at 100 K.", "at_300_k_w_per_m_k": 0.815, "along_x_y_and_z_at_300_k_w_per_m_k": [0.816, 0.814, 0.816], "by_temperature_w_per_m_k": {"100 K": 0.406, "150 K": 0.563, "200 K": 0.677, "250 K": 0.758, "300 K": 0.815, "400 K": 0.886, "500 K": 0.925, "600 K": 0.948}}, "dielectric_response": {"method": "Perturbation theory in r²SCAN+rVV10 by our DFT code, on a shifted 2×2×2 mesh, with the ions' part from the harmonic modes at Γ. One soft mode can dominate that part in a cell.", "known_error": "These weren't themselves checked against measurements. In 356 oxide cells both constants were a median 2% above those of a method in VASP, whose static constant erred by about 25% against measured oxides. That one was 1.6 to 1.8 times too high for five of nine films with much La or Zr, and only 0.4 to 0.6 of the four highest measured constants, those of Nb₂O₅, SrTa₂O₆, LaLuO₃ and a bismuth borate.", "electronic_dielectric_constant": 4.17, "static_dielectric_constant": 16.8, "mean_born_charges_e": {"Hf": 4.89, "O": -2.42, "Si": 3.52, "Y": 3.89, "Zr": 5.04}}, "run_times": ["r²SCAN+rVV10 relaxation, perturbation theory with a field and Allen–Feldman sums in our DFT code (100 atoms): 801 s on 16 vCPUs (AMD EPYC)."]}